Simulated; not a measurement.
{"material": "amorphous Ga₀.₈Mg₀.₂O₁.₄ on GaN", "family": "amorphous insulators on GaN and silicon carbide", "design": {"channel": "GaN", "host": "Ga", "guest": "Mg", "share": 0.2, "nitrogen": 0}, "what": "one periodic stack of amorphous Ga₀.₈Mg₀.₂O₁.₄ and GaN(0001), with two interfaces", "formula": "Ga164Mg11H18N120O86", "method": "Quenched from the melt with the learned potential PET-MAD, and partly relaxed in r²SCAN with the channel's inner planes held. The barriers use this stack's line-up, HSE06 edges for the channel, and dielectric-dependent PBE0 edges for the vibrating glass. The channel is two mirrored halves, whose backs are capped with hydrogen and face each other across a gap.", "check_against_measurements": {"summary": "Barriers for holes were compared with 18 photoemission values from three groups, mostly of simple oxides on GaN. A change of insulator within one group's values was 0.63 eV off, against 1.03 eV for predicting no change, but among the metal oxides alone it was hardly better than predicting no change. Barriers for electrons failed the same check (1.6 eV off, no better than no change), and oxynitrides, the interface's own dipole and the other properties are unchecked.", "properties": {"barrier for holes": {"bar": "missed, with an error in a change of 0.63 eV, where 0.5 was allowed and predicting no change gives 1.03", "least_change_taken_as_resolved": "0.65 eV"}}, "failed": {"barrier for electrons": "an error in a change of 1.63 eV, against a bar of 0.50 and 1.60 for predicting no change"}}, "known_limit": "Against 12 measured cases on GaN and SiC, ten of this method's conduction edges were within about 0.8 eV, as often high as low. MgO's was about 3 eV too low, and that of an oxide of Al and Ti 1.5 eV too high. So a change in the barrier for electrons between insulators was no better than predicting none.", "caveats": ["By our own rule, a cell is partly crystallised if its cations' strongest Bragg peak is over half a perfect crystal's. Glassy ones have 0.15 to 0.4 of it, and some lie between.", "The hybrid's gaps of these glasses can miss those of real films by about 2 eV either way. Silica's is 9.9 eV against a measured 8.9 (Afanas'ev and Stesmans, 2000), and MgO's barriers on GaN are 2.3 eV for holes and 0.1 for electrons, against a measured 1.2 and 2.8 (Supardan and colleagues, 2019)."], "against_photoemission": "This very pair wasn't compared. In the check's Ga₂O₃ on GaN, the insulator's conduction edge over the channel's valence edge is 0.38 eV below one group's measured value, and the barrier for holes is within 0.1 eV of one group's measured value. This design may miss by another amount.", "quench_ps": 13.8, "partly_crystallised": false, "strongest_bragg_peak_of_the_cations": 0.267, "barriers_ev": {"electrons": 0.302, "holes": 1.447}, "r2scan_gap_at_one_k_point_ev": 2.163, "largest_force_left_ev_angstrom": 0.058, "structure_from_learned_potential": {"lattice_angstrom": [[9.567, 5.524, 0.0], [-9.567, 5.524, 0.0], [0.0, 0.0, 48.145]], "sites_fractional": [["Ga", 0.0064, 0.5033, 0.5834], ["Ga", 0.1649, 0.8333, 0.5825], ["Ga", 0.0002, 0.0055, 0.5833], ["Ga", 0.171, 0.3382, 0.5813], ["Ga", 0.3371, 0.6676, 0.5827], ["Ga", 0.3319, 0.1693, 0.5805], ["Ga", 0.5012, 0.5025, 0.5813], ["Ga", 0.6671, 0.8375, 0.5836], ["Ga", 0.4982, 0.0033, 0.5832], ["Ga", 0.6645, 0.3318, 0.5825], ["Ga", 0.8344, 0.6692, 0.5842], ["Ga", 0.8371, 0.173, 0.5809], ["N", 0.1699, 0.6687, 0.5696], ["N", 0.3303, 0.9999, 0.569], ["N", 0.165, 0.1689, 0.5686], ["N", 0.3357, 0.5029, 0.5681], ["N", 0.5008, 0.8373, 0.5701], ["N", 0.5006, 0.3349, 0.5684], ["N", 0.6718, 0.6732, 0.5696], ["N", 0.8329, 0.0025, 0.5696], ["N", 0.6664, 0.1667, 0.5693], ["N", 0.8362, 0.5014, 0.5709], ["N", 0.9993, 0.8366, 0.5704], ["N", 0.0042, 0.3391, 0.5688], ["Ga", 0.1672, 0.6667, 0.529], ["Ga", 0.3329, 0.9996, 0.5287], ["Ga", 0.166, 0.1666, 0.5284], ["Ga", 0.3338, 0.5005, 0.5283], ["Ga", 0.5003, 0.8339, 0.5293], ["Ga", 0.5003, 0.3338, 0.5284], ["Ga", 0.668, 0.6681, 0.5291], ["Ga", 0.8331, 0.9997, 0.529], ["Ga", 0.6661, 0.1664, 0.5288], ["Ga", 0.834, 0.5005, 0.5296], ["Ga", 0.9997, 0.8337, 0.5294], ["Ga", 0.0009, 0.3346, 0.5285], ["N", 0.0, 0.5, 0.5155], ["N", 0.1667, 0.8333, 0.5155], ["N", 0.0, 0.0, 0.5155], ["N", 0.1667, 0.3333, 0.5155], ["N", 0.3333, 0.6667, 0.5155], ["N", 0.3333, 0.1667, 0.5155], ["N", 0.5, 0.5, 0.5155], ["N", 0.6667, 0.8333, 0.5155], ["N", 0.5, 0.0, 0.5155], ["N", 0.6667, 0.3333, 0.5155], ["N", 0.8333, 0.6667, 0.5155], ["N", 0.8333, 0.1667, 0.5155], ["Ga", 0.0, 0.5, 0.4749], ["Ga", 0.1667, 0.8333, 0.4749], ["Ga", 0.0, 0.0, 0.4749], ["Ga", 0.1667, 0.3333, 0.4749], ["Ga", 0.3333, 0.6667, 0.4749], ["Ga", 0.3333, 0.1667, 0.4749], ["Ga", 0.5, 0.5, 0.4749], ["Ga", 0.6667, 0.8333, 0.4749], ["Ga", 0.5, 0.0, 0.4749], ["Ga", 0.6667, 0.3333, 0.4749], ["Ga", 0.8333, 0.6667, 0.4749], ["Ga", 0.8333, 0.1667, 0.4749], ["N", 0.1667, 0.6667, 0.4616], ["N", 0.3333, 1.0, 0.4616], ["N", 0.1667, 0.1667, 0.4616], ["N", 0.3333, 0.5, 0.4616], ["N", 0.5, 0.8333, 0.4616], ["N", 0.5, 0.3333, 0.4616], ["N", 0.6667, 0.6667, 0.4616], ["N", 0.8333, 1.0, 0.4616], ["N", 0.6667, 0.1667, 0.4616], ["N", 0.8333, 0.5, 0.4616], ["N", 0.0, 0.8333, 0.4616], ["N", 1.0, 0.3333, 0.4616], ["Ga", 0.1667, 0.6667, 0.4209], ["Ga", 0.3333, 1.0, 0.4209], ["Ga", 0.1667, 0.1667, 0.4209], ["Ga", 0.3333, 0.5, 0.4209], ["Ga", 0.5, 0.8333, 0.4209], ["Ga", 0.5, 0.3333, 0.4209], ["Ga", 0.6667, 0.6667, 0.4209], ["Ga", 0.8333, 1.0, 0.4209], ["Ga", 0.6667, 0.1667, 0.4209], ["Ga", 0.8333, 0.5, 0.4209], ["Ga", 0.0, 0.8333, 0.4209], ["Ga", 1.0, 0.3333, 0.4209], ["N", 0.0, 0.5, 0.4076], ["N", 0.1667, 0.8333, 0.4076], ["N", 0.0, 0.0, 0.4076], ["N", 0.1667, 0.3333, 0.4076], ["N", 0.3333, 0.6667, 0.4076], ["N", 0.3333, 0.1667, 0.4076], ["N", 0.5, 0.5, 0.4076], ["N", 0.6667, 0.8333, 0.4076], ["N", 0.5, 0.0, 0.4076], ["N", 0.6667, 0.3333, 0.4076], ["N", 0.8333, 0.6667, 0.4076], ["N", 0.8333, 0.1667, 0.4076], ["Ga", 0.0, 0.5, 0.367], ["Ga", 0.1667, 0.8333, 0.367], ["Ga", 0.0, 0.0, 0.367], ["Ga", 0.1667, 0.3333, 0.367], ["Ga", 0.3333, 0.6667, 0.367], ["Ga", 0.3333, 0.1667, 0.367], ["Ga", 0.5, 0.5, 0.367], ["Ga", 0.6667, 0.8333, 0.367], ["Ga", 0.5, 0.0, 0.367], ["Ga", 0.6667, 0.3333, 0.367], ["Ga", 0.8333, 0.6667, 0.367], ["Ga", 0.8333, 0.1667, 0.367], ["N", 0.1667, 0.6667, 0.3537], ["N", 0.3333, 1.0, 0.3537], ["N", 0.1667, 0.1667, 0.3537], ["N", 0.3333, 0.5, 0.3537], ["N", 0.5, 0.8333, 0.3537], ["N", 0.5, 0.3333, 0.3537], ["N", 0.6667, 0.6667, 0.3537], ["N", 0.8333, 1.0, 0.3537], ["N", 0.6667, 0.1667, 0.3537], ["N", 0.8333, 0.5, 0.3537], ["N", 0.0, 0.8333, 0.3537], ["N", 1.0, 0.3333, 0.3537], ["H", 0.3333, 1.0, 0.3325], ["H", 0.1667, 0.1667, 0.3325], ["H", 0.3333, 0.5, 0.3325], ["H", 0.5, 0.8333, 0.3325], ["H", 0.6667, 0.6667, 0.3325], ["H", 0.6667, 0.1667, 0.3325], ["H", 0.8333, 0.5, 0.3325], ["H", 0.0, 0.8333, 0.3325], ["H", 1.0, 0.3333, 0.3325], ["Ga", 0.9962, 0.4918, 0.0004], ["Ga", 0.1636, 0.8246, 0.9992], ["Ga", 0.0026, 0.9969, 0.0014], ["Ga", 0.1719, 0.3303, 0.0015], ["Ga", 0.3293, 0.6614, 0.0009], ["Ga", 0.3333, 0.1632, 0.9998], ["Ga", 0.5007, 0.5006, 0.9975], ["Ga", 0.6656, 0.8313, 0.9992], ["Ga", 0.5, 0.9969, 0.0002], ["Ga", 0.6657, 0.3312, 0.0002], ["Ga", 0.8315, 0.6621, 0.998], ["Ga", 0.8353, 0.1634, 0.9995], ["N", 0.1621, 0.6586, 0.0138], ["N", 0.3309, 0.9943, 0.0129], ["N", 0.1688, 0.163, 0.0141], ["N", 0.3357, 0.4985, 0.0137], ["N", 0.4988, 0.83, 0.013], ["N", 0.4996, 0.3332, 0.0127], ["N", 0.6679, 0.6658, 0.0122], ["N", 0.833, 0.9968, 0.0132], ["N", 0.669, 0.1651, 0.0128], ["N", 0.8318, 0.4976, 0.0129], ["N", 0.9974, 0.8268, 0.0131], ["N", 0.0017, 0.328, 0.0134], ["Ga", 0.1661, 0.6658, 0.054], ["Ga", 0.3327, 0.9991, 0.0535], ["Ga", 0.1673, 0.1662, 0.0543], ["Ga", 0.3345, 0.5001, 0.0539], ["Ga", 0.5003, 0.833, 0.0537], ["Ga", 0.4999, 0.334, 0.0533], ["Ga", 0.667, 0.6664, 0.053], ["Ga", 0.833, 0.9996, 0.0537], ["Ga", 0.6673, 0.1667, 0.0536], ["Ga", 0.8333, 0.5003, 0.0536], ["Ga", 0.9994, 0.8317, 0.0536], ["Ga", 0.0001, 0.3326, 0.0539], ["N", 0.0, 0.5, 0.0672], ["N", 0.1667, 0.8333, 0.0672], ["N", 0.0, 0.0, 0.0672], ["N", 0.1667, 0.3333, 0.0672], ["N", 0.3333, 0.6667, 0.0672], ["N", 0.3333, 0.1667, 0.0672], ["N", 0.5, 0.5, 0.0672], ["N", 0.6667, 0.8333, 0.0672], ["N", 0.5, 0.0, 0.0672], ["N", 0.6667, 0.3333, 0.0672], ["N", 0.8333, 0.6667, 0.0672], ["N", 0.8333, 0.1667, 0.0672], ["Ga", 0.0, 0.5, 0.1079], ["Ga", 0.1667, 0.8333, 0.1079], ["Ga", 0.0, 0.0, 0.1079], ["Ga", 0.1667, 0.3333, 0.1079], ["Ga", 0.3333, 0.6667, 0.1079], ["Ga", 0.3333, 0.1667, 0.1079], ["Ga", 0.5, 0.5, 0.1079], ["Ga", 0.6667, 0.8333, 0.1079], ["Ga", 0.5, 0.0, 0.1079], ["Ga", 0.6667, 0.3333, 0.1079], ["Ga", 0.8333, 0.6667, 0.1079], ["Ga", 0.8333, 0.1667, 0.1079], ["N", 0.1667, 0.6667, 0.1212], ["N", 0.3333, 1.0, 0.1212], ["N", 0.1667, 0.1667, 0.1212], ["N", 0.3333, 0.5, 0.1212], ["N", 0.5, 0.8333, 0.1212], ["N", 0.5, 0.3333, 0.1212], ["N", 0.6667, 0.6667, 0.1212], ["N", 0.8333, 1.0, 0.1212], ["N", 0.6667, 0.1667, 0.1212], ["N", 0.8333, 0.5, 0.1212], ["N", 0.0, 0.8333, 0.1212], ["N", 1.0, 0.3333, 0.1212], ["Ga", 0.1667, 0.6667, 0.1618], ["Ga", 0.3333, 1.0, 0.1618], ["Ga", 0.1667, 0.1667, 0.1618], ["Ga", 0.3333, 0.5, 0.1618], ["Ga", 0.5, 0.8333, 0.1618], ["Ga", 0.5, 0.3333, 0.1618], ["Ga", 0.6667, 0.6667, 0.1618], ["Ga", 0.8333, 1.0, 0.1618], ["Ga", 0.6667, 0.1667, 0.1618], ["Ga", 0.8333, 0.5, 0.1618], ["Ga", 0.0, 0.8333, 0.1618], ["Ga", 1.0, 0.3333, 0.1618], ["N", 0.0, 0.5, 0.1751], ["N", 0.1667, 0.8333, 0.1751], ["N", 0.0, 0.0, 0.1751], ["N", 0.1667, 0.3333, 0.1751], ["N", 0.3333, 0.6667, 0.1751], ["N", 0.3333, 0.1667, 0.1751], ["N", 0.5, 0.5, 0.1751], ["N", 0.6667, 0.8333, 0.1751], ["N", 0.5, 0.0, 0.1751], ["N", 0.6667, 0.3333, 0.1751], ["N", 0.8333, 0.6667, 0.1751], ["N", 0.8333, 0.1667, 0.1751], ["Ga", 0.0, 0.5, 0.2158], ["Ga", 0.1667, 0.8333, 0.2158], ["Ga", 0.0, 0.0, 0.2158], ["Ga", 0.1667, 0.3333, 0.2158], ["Ga", 0.3333, 0.6667, 0.2158], ["Ga", 0.3333, 0.1667, 0.2158], ["Ga", 0.5, 0.5, 0.2158], ["Ga", 0.6667, 0.8333, 0.2158], ["Ga", 0.5, 0.0, 0.2158], ["Ga", 0.6667, 0.3333, 0.2158], ["Ga", 0.8333, 0.6667, 0.2158], ["Ga", 0.8333, 0.1667, 0.2158], ["N", 0.1667, 0.6667, 0.2291], ["N", 0.3333, 1.0, 0.2291], ["N", 0.1667, 0.1667, 0.2291], ["N", 0.3333, 0.5, 0.2291], ["N", 0.5, 0.8333, 0.2291], ["N", 0.5, 0.3333, 0.2291], ["N", 0.6667, 0.6667, 0.2291], ["N", 0.8333, 1.0, 0.2291], ["N", 0.6667, 0.1667, 0.2291], ["N", 0.8333, 0.5, 0.2291], ["N", 0.0, 0.8333, 0.2291], ["N", 1.0, 0.3333, 0.2291], ["H", 0.3333, 1.0, 0.2503], ["H", 0.1667, 0.1667, 0.2503], ["H", 0.3333, 0.5, 0.2503], ["H", 0.5, 0.8333, 0.2503], ["H", 0.6667, 0.6667, 0.2503], ["H", 0.6667, 0.1667, 0.2503], ["H", 0.8333, 0.5, 0.2503], ["H", 0.0, 0.8333, 0.2503], ["H", 1.0, 0.3333, 0.2503], ["O", 0.9317, 0.6349, 0.8629], ["Ga", 0.9978, 0.6494, 0.6411], ["O", 0.186, 0.3292, 0.9628], ["O", 0.8606, 0.1897, 0.619], ["Ga", 0.1734, 0.8438, 0.7775], ["O", 0.8491, 0.7956, 0.7133], ["Ga", 0.8535, 0.9917, 0.9467], ["Ga", 0.3932, 0.7663, 0.792], ["Ga", 0.6841, 0.108, 0.699], ["O", 0.0578, 0.3648, 0.6658], ["O", 0.1574, 0.4847, 0.9263], ["O", 0.3464, 0.0009, 0.7685], ["O", 0.3188, 0.1744, 0.6188], ["O", 0.8476, 0.1018, 0.8372], ["Ga", 0.8382, 0.7769, 0.6611], ["Mg", 0.6656, 0.6884, 0.9343], ["Ga", 0.8867, 0.3201, 0.6477], ["O", 0.5467, 0.3392, 0.8678], ["O", 0.1298, 0.7825, 0.9625], ["Ga", 0.8252, 0.4814, 0.9435], ["O", 0.6367, 0.1491, 0.7597], ["O", 0.4761, 0.2489, 0.809], ["O", 0.9642, 0.3707, 0.8758], ["O", 0.9645, 0.6798, 0.8053], ["Ga", 0.2756, 0.1032, 0.6917], ["O", 0.3401, 0.3819, 0.9102], ["Ga", 0.2003, 0.5489, 0.8359], ["Ga", 0.0196, 0.7801, 0.7146], ["Ga", 0.5459, 0.6451, 0.8292], ["O", 0.716, 0.6307, 0.7664], ["O", 0.7083, 0.9744, 0.7171], ["Ga", 0.3852, 0.0636, 0.8054], ["Ga", 0.5176, 0.3983, 0.6993], ["O", 0.7824, 0.3735, 0.8228], ["Ga", 0.0244, 0.3169, 0.9453], ["Ga", 0.3433, 0.5084, 0.9406], ["O", 0.0342, 0.5098, 0.6233], ["O", 0.3993, 0.2313, 0.7171], ["O", 0.8541, 0.4624, 0.6616], ["O", 0.9453, 0.4458, 0.7659], ["O", 0.3188, 0.6615, 0.9625], ["O", 0.4755, 0.5707, 0.8636], ["O", 0.8617, 0.9513, 0.6683], ["Ga", 0.8046, 0.0231, 0.6394], ["O", 0.5256, 0.5228, 0.6183], ["Ga", 0.0683, 0.7937, 0.8393], ["O", 0.8029, 0.2919, 0.7138], ["O", 0.5475, 0.8189, 0.7738], ["O", 0.3441, 0.1649, 0.9614], ["Ga", 0.7843, 0.6716, 0.8648], ["Mg", 0.4649, 0.135, 0.742], ["Ga", 0.1069, 0.2869, 0.6962], ["Ga", 0.8612, 0.2752, 0.8445], ["O", 0.1942, 0.4427, 0.7186], ["O", 0.1435, 0.9892, 0.9152], ["Ga", 0.4132, 0.6743, 0.8841], ["O", 0.3726, 0.6199, 0.8159], ["O", 0.8457, 0.871, 0.9193], ["Ga", 0.7999, 0.2936, 0.7529], ["O", 0.0371, 0.1867, 0.9152], ["Mg", 0.6326, 0.9841, 0.8445], ["O", 0.6447, 0.3213, 0.6202], ["Ga", 0.6182, 0.2434, 0.8879], ["O", 0.364, 0.5552, 0.6671], ["O", 0.2167, 0.7005, 0.776], ["O", 0.027, 0.8045, 0.7542], ["O", 0.2894, 0.7713, 0.6676], ["O", 0.4525, 0.9427, 0.8186], ["O", 0.1933, 0.1962, 0.6738], ["Ga", 0.4998, 0.1618, 0.9486], ["O", 0.8659, 0.1578, 0.9603], ["O", 0.2357, 0.5455, 0.8725], ["O", 0.0148, 0.6083, 0.7153], ["O", 0.6749, 0.1669, 0.8615], ["O", 0.0353, 0.4193, 0.8204], ["Ga", 0.4789, 0.1972, 0.6388], ["O", 0.9182, 0.9219, 0.7944], ["O", 0.8468, 0.6598, 0.6234], ["O", 0.5014, 0.533, 0.9601], ["O", 0.0106, 0.1362, 0.7176], ["Ga", 0.3417, 0.8599, 0.8504], ["O", 0.6674, 0.829, 0.834], ["O", 0.3077, 0.813, 0.9178], ["Ga", 0.8661, 0.9731, 0.7076], ["O", 0.0007, 0.0375, 0.6214], ["Mg", 0.9913, 0.9929, 0.8934], ["O", 0.752, 0.138, 0.6639], ["Ga", 0.1671, 0.6639, 0.9392], ["O", 0.6821, 0.5996, 0.8974], ["Ga", 0.5, 0.4558, 0.8881], ["Ga", 0.8814, 0.7565, 0.7808], ["Ga", 0.9428, 0.5019, 0.803], ["Ga", 0.6164, 0.3758, 0.8305], ["O", 0.9836, 0.7522, 0.6715], ["Ga", 0.1693, 0.1823, 0.6353], ["Ga", 0.3174, 0.8972, 0.6413], ["O", 0.4767, 0.8488, 0.8696], ["Mg", 0.1394, 0.5731, 0.7414], ["Ga", 0.2088, 0.4996, 0.6421], ["O", 0.4687, 0.1238, 0.9108], ["O", 0.6719, 0.5729, 0.8316], ["Mg", 0.4738, 0.8328, 0.9423], ["O", 0.205, 0.9259, 0.7088], ["O", 0.5074, 0.0082, 0.9618], ["O", 0.4723, 0.02, 0.6208], ["O", 0.6559, 0.651, 0.6632], ["Ga", 0.9353, 0.5104, 0.8884], ["O", 0.4769, 0.6795, 0.9191], ["O", 0.0107, 0.9962, 0.9632], ["Ga", 0.6921, 0.6366, 0.7303], ["O", 0.3515, 0.6539, 0.6208], ["Mg", 0.1351, 0.3701, 0.8927], ["O", 0.1892, 0.3468, 0.6199], ["O", 0.3421, 0.7239, 0.7223], ["O", 0.7033, 0.4864, 0.713], ["O", 0.8187, 0.6416, 0.9584], ["O", 0.1896, 0.9326, 0.8122], ["Ga", 0.3633, 0.5848, 0.7053], ["Ga", 0.3334, 0.8585, 0.701], ["O", 0.6727, 0.8539, 0.9604], ["O", 0.9272, 0.8673, 0.8559], ["Mg", 0.1917, 0.1674, 0.9384], ["Mg", 0.9992, 0.8233, 0.9406], ["O", 0.1864, 0.7088, 0.8359], ["O", 0.2409, 0.9297, 0.8666], ["O", 0.4988, 0.0222, 0.7123], ["O", 0.9599, 0.4449, 0.9625], ["Mg", 0.6625, 0.4924, 0.6403], ["O", 0.6588, 0.3266, 0.9611], ["Mg", 0.5772, 0.9486, 0.7468], ["Ga", 0.8532, 0.4711, 0.6999], ["Ga", 0.2831, 0.9556, 0.9043], ["O", 0.7646, 0.3888, 0.9082], ["Ga", 0.5154, 0.6541, 0.6404], ["O", 0.5089, 0.551, 0.7155], ["O", 0.152, 0.808, 0.6211], ["O", 0.995, 0.6206, 0.9202], ["Ga", 0.856, 0.9444, 0.8266], ["O", 0.3597, 0.0558, 0.6638], ["O", 0.524, 0.3444, 0.6645], ["O", 0.667, 0.8521, 0.6228]]}, "structure_after_r2scan": {"lattice_angstrom": [[9.567, 5.524, 0.0], [-9.567, 5.524, 0.0], [0.0, 0.0, 48.145]], "sites_fractional": [["Ga", 0.0064, 0.5038, 0.5835], ["Ga", 0.1653, 0.8341, 0.5828], ["Ga", 0.0002, 0.0063, 0.5836], ["Ga", 0.1712, 0.3391, 0.5815], ["Ga", 0.337, 0.6683, 0.5829], ["Ga", 0.3321, 0.1704, 0.5807], ["Ga", 0.5013, 0.5031, 0.5816], ["Ga", 0.6671, 0.8384, 0.5839], ["Ga", 0.4983, 0.0044, 0.5834], ["Ga", 0.6648, 0.3331, 0.5825], ["Ga", 0.8346, 0.6701, 0.5842], ["Ga", 0.837, 0.1736, 0.5811], ["N", 0.17, 0.6696, 0.5697], ["N", 0.3304, 0.001, 0.5692], ["N", 0.165, 0.1697, 0.5687], ["N", 0.336, 0.5037, 0.5682], ["N", 0.501, 0.8382, 0.5702], ["N", 0.5007, 0.336, 0.5684], ["N", 0.6717, 0.6741, 0.5698], ["N", 0.8331, 0.0033, 0.5698], ["N", 0.6666, 0.1677, 0.5693], ["N", 0.8366, 0.5025, 0.5709], ["N", 0.9998, 0.8376, 0.5706], ["N", 0.0043, 0.3396, 0.569], ["Ga", 0.1673, 0.6669, 0.5291], ["Ga", 0.3329, 0.9997, 0.5288], ["Ga", 0.1661, 0.1668, 0.5285], ["Ga", 0.3338, 0.5006, 0.5284], ["Ga", 0.5003, 0.8341, 0.5294], ["Ga", 0.5003, 0.3339, 0.5284], ["Ga", 0.668, 0.6683, 0.5292], ["Ga", 0.8331, 0.9997, 0.5291], ["Ga", 0.6661, 0.1665, 0.5289], ["Ga", 0.834, 0.5005, 0.5296], ["Ga", 0.9998, 0.834, 0.5295], ["Ga", 0.0009, 0.3347, 0.5286], ["N", 0.0, 0.5, 0.5155], ["N", 0.1667, 0.8333, 0.5155], ["N", 0.0, 0.0, 0.5155], ["N", 0.1667, 0.3333, 0.5155], ["N", 0.3333, 0.6667, 0.5155], ["N", 0.3333, 0.1667, 0.5155], ["N", 0.5, 0.5, 0.5155], ["N", 0.6667, 0.8333, 0.5155], ["N", 0.5, 0.0, 0.5155], ["N", 0.6667, 0.3333, 0.5155], ["N", 0.8333, 0.6667, 0.5155], ["N", 0.8333, 0.1667, 0.5155], ["Ga", 0.0, 0.5, 0.4749], ["Ga", 0.1667, 0.8333, 0.4749], ["Ga", 0.0, 0.0, 0.4749], ["Ga", 0.1667, 0.3333, 0.4749], ["Ga", 0.3333, 0.6667, 0.4749], ["Ga", 0.3333, 0.1667, 0.4749], ["Ga", 0.5, 0.5, 0.4749], ["Ga", 0.6667, 0.8333, 0.4749], ["Ga", 0.5, 0.0, 0.4749], ["Ga", 0.6667, 0.3333, 0.4749], ["Ga", 0.8333, 0.6667, 0.4749], ["Ga", 0.8333, 0.1667, 0.4749], ["N", 0.1667, 0.6667, 0.4616], ["N", 0.3333, 1.0, 0.4616], ["N", 0.1667, 0.1667, 0.4616], ["N", 0.3333, 0.5, 0.4616], ["N", 0.5, 0.8333, 0.4616], ["N", 0.5, 0.3333, 0.4616], ["N", 0.6667, 0.6667, 0.4616], ["N", 0.8333, 1.0, 0.4616], ["N", 0.6667, 0.1667, 0.4616], ["N", 0.8333, 0.5, 0.4616], ["N", 0.0, 0.8333, 0.4616], ["N", 1.0, 0.3333, 0.4616], ["Ga", 0.1667, 0.6667, 0.4209], ["Ga", 0.3333, 1.0, 0.4209], ["Ga", 0.1667, 0.1667, 0.4209], ["Ga", 0.3333, 0.5, 0.4209], ["Ga", 0.5, 0.8333, 0.4209], ["Ga", 0.5, 0.3333, 0.4209], ["Ga", 0.6667, 0.6667, 0.4209], ["Ga", 0.8333, 1.0, 0.4209], ["Ga", 0.6667, 0.1667, 0.4209], ["Ga", 0.8333, 0.5, 0.4209], ["Ga", 0.0, 0.8333, 0.4209], ["Ga", 1.0, 0.3333, 0.4209], ["N", 0.0, 0.5, 0.4076], ["N", 0.1667, 0.8333, 0.4076], ["N", 0.0, 0.0, 0.4076], ["N", 0.1667, 0.3333, 0.4076], ["N", 0.3333, 0.6667, 0.4076], ["N", 0.3333, 0.1667, 0.4076], ["N", 0.5, 0.5, 0.4076], ["N", 0.6667, 0.8333, 0.4076], ["N", 0.5, 0.0, 0.4076], ["N", 0.6667, 0.3333, 0.4076], ["N", 0.8333, 0.6667, 0.4076], ["N", 0.8333, 0.1667, 0.4076], ["Ga", 0.0, 0.5, 0.367], ["Ga", 0.1667, 0.8333, 0.367], ["Ga", 0.0, 0.0, 0.367], ["Ga", 0.1667, 0.3333, 0.367], ["Ga", 0.3333, 0.6667, 0.367], ["Ga", 0.3333, 0.1667, 0.367], ["Ga", 0.5, 0.5, 0.367], ["Ga", 0.6667, 0.8333, 0.367], ["Ga", 0.5, 0.0, 0.367], ["Ga", 0.6667, 0.3333, 0.367], ["Ga", 0.8333, 0.6667, 0.367], ["Ga", 0.8333, 0.1667, 0.367], ["N", 0.1667, 0.6667, 0.3537], ["N", 0.3333, 1.0, 0.3537], ["N", 0.1667, 0.1667, 0.3537], ["N", 0.3333, 0.5, 0.3537], ["N", 0.5, 0.8333, 0.3537], ["N", 0.5, 0.3333, 0.3537], ["N", 0.6667, 0.6667, 0.3537], ["N", 0.8333, 1.0, 0.3537], ["N", 0.6667, 0.1667, 0.3537], ["N", 0.8333, 0.5, 0.3537], ["N", 0.0, 0.8333, 0.3537], ["N", 1.0, 0.3333, 0.3537], ["H", 0.3333, 1.0, 0.3325], ["H", 0.1667, 0.1667, 0.3325], ["H", 0.3333, 0.5, 0.3325], ["H", 0.5, 0.8333, 0.3325], ["H", 0.6667, 0.6667, 0.3325], ["H", 0.6667, 0.1667, 0.3325], ["H", 0.8333, 0.5, 0.3325], ["H", 0.0, 0.8333, 0.3325], ["H", 1.0, 0.3333, 0.3325], ["Ga", 0.9955, 0.4923, 0.0006], ["Ga", 0.1624, 0.8243, 0.9995], ["Ga", 0.0014, 0.9968, 0.0018], ["Ga", 0.171, 0.3306, 0.0017], ["Ga", 0.3284, 0.6613, 0.0012], ["Ga", 0.3322, 0.1634, 0.0], ["Ga", 0.4999, 0.501, 0.9979], ["Ga", 0.6646, 0.8316, 0.9995], ["Ga", 0.4991, 0.9968, 0.0004], ["Ga", 0.6646, 0.331, 0.0004], ["Ga", 0.8304, 0.6619, 0.9983], ["Ga", 0.8345, 0.1637, 0.9997], ["N", 0.1615, 0.6587, 0.014], ["N", 0.33, 0.9944, 0.013], ["N", 0.1679, 0.1633, 0.0141], ["N", 0.3349, 0.4985, 0.0139], ["N", 0.4978, 0.8298, 0.0132], ["N", 0.4989, 0.3334, 0.0128], ["N", 0.6672, 0.666, 0.0124], ["N", 0.8322, 0.9973, 0.0134], ["N", 0.6683, 0.1651, 0.013], ["N", 0.8311, 0.4973, 0.013], ["N", 0.9966, 0.8269, 0.0132], ["N", 0.001, 0.3285, 0.0135], ["Ga", 0.1659, 0.6658, 0.0541], ["Ga", 0.3325, 0.9991, 0.0536], ["Ga", 0.1672, 0.1663, 0.0543], ["Ga", 0.3343, 0.5001, 0.054], ["Ga", 0.5, 0.833, 0.0538], ["Ga", 0.4997, 0.3341, 0.0534], ["Ga", 0.6669, 0.6665, 0.0531], ["Ga", 0.8329, 0.9996, 0.0538], ["Ga", 0.6672, 0.1667, 0.0537], ["Ga", 0.8331, 0.5003, 0.0537], ["Ga", 0.9992, 0.8317, 0.0536], ["Ga", 0.0001, 0.3327, 0.054], ["N", 0.0, 0.5, 0.0672], ["N", 0.1667, 0.8333, 0.0672], ["N", 0.0, 0.0, 0.0672], ["N", 0.1667, 0.3333, 0.0672], ["N", 0.3333, 0.6667, 0.0672], ["N", 0.3333, 0.1667, 0.0672], ["N", 0.5, 0.5, 0.0672], ["N", 0.6667, 0.8333, 0.0672], ["N", 0.5, 0.0, 0.0672], ["N", 0.6667, 0.3333, 0.0672], ["N", 0.8333, 0.6667, 0.0672], ["N", 0.8333, 0.1667, 0.0672], ["Ga", 0.0, 0.5, 0.1079], ["Ga", 0.1667, 0.8333, 0.1079], ["Ga", 0.0, 0.0, 0.1079], ["Ga", 0.1667, 0.3333, 0.1079], ["Ga", 0.3333, 0.6667, 0.1079], ["Ga", 0.3333, 0.1667, 0.1079], ["Ga", 0.5, 0.5, 0.1079], ["Ga", 0.6667, 0.8333, 0.1079], ["Ga", 0.5, 0.0, 0.1079], ["Ga", 0.6667, 0.3333, 0.1079], ["Ga", 0.8333, 0.6667, 0.1079], ["Ga", 0.8333, 0.1667, 0.1079], ["N", 0.1667, 0.6667, 0.1212], ["N", 0.3333, 1.0, 0.1212], ["N", 0.1667, 0.1667, 0.1212], ["N", 0.3333, 0.5, 0.1212], ["N", 0.5, 0.8333, 0.1212], ["N", 0.5, 0.3333, 0.1212], ["N", 0.6667, 0.6667, 0.1212], ["N", 0.8333, 1.0, 0.1212], ["N", 0.6667, 0.1667, 0.1212], ["N", 0.8333, 0.5, 0.1212], ["N", 0.0, 0.8333, 0.1212], ["N", 1.0, 0.3333, 0.1212], ["Ga", 0.1667, 0.6667, 0.1618], ["Ga", 0.3333, 1.0, 0.1618], ["Ga", 0.1667, 0.1667, 0.1618], ["Ga", 0.3333, 0.5, 0.1618], ["Ga", 0.5, 0.8333, 0.1618], ["Ga", 0.5, 0.3333, 0.1618], ["Ga", 0.6667, 0.6667, 0.1618], ["Ga", 0.8333, 1.0, 0.1618], ["Ga", 0.6667, 0.1667, 0.1618], ["Ga", 0.8333, 0.5, 0.1618], ["Ga", 0.0, 0.8333, 0.1618], ["Ga", 1.0, 0.3333, 0.1618], ["N", 0.0, 0.5, 0.1751], ["N", 0.1667, 0.8333, 0.1751], ["N", 0.0, 0.0, 0.1751], ["N", 0.1667, 0.3333, 0.1751], ["N", 0.3333, 0.6667, 0.1751], ["N", 0.3333, 0.1667, 0.1751], ["N", 0.5, 0.5, 0.1751], ["N", 0.6667, 0.8333, 0.1751], ["N", 0.5, 0.0, 0.1751], ["N", 0.6667, 0.3333, 0.1751], ["N", 0.8333, 0.6667, 0.1751], ["N", 0.8333, 0.1667, 0.1751], ["Ga", 0.0, 0.5, 0.2158], ["Ga", 0.1667, 0.8333, 0.2158], ["Ga", 0.0, 0.0, 0.2158], ["Ga", 0.1667, 0.3333, 0.2158], ["Ga", 0.3333, 0.6667, 0.2158], ["Ga", 0.3333, 0.1667, 0.2158], ["Ga", 0.5, 0.5, 0.2158], ["Ga", 0.6667, 0.8333, 0.2158], ["Ga", 0.5, 0.0, 0.2158], ["Ga", 0.6667, 0.3333, 0.2158], ["Ga", 0.8333, 0.6667, 0.2158], ["Ga", 0.8333, 0.1667, 0.2158], ["N", 0.1667, 0.6667, 0.2291], ["N", 0.3333, 1.0, 0.2291], ["N", 0.1667, 0.1667, 0.2291], ["N", 0.3333, 0.5, 0.2291], ["N", 0.5, 0.8333, 0.2291], ["N", 0.5, 0.3333, 0.2291], ["N", 0.6667, 0.6667, 0.2291], ["N", 0.8333, 1.0, 0.2291], ["N", 0.6667, 0.1667, 0.2291], ["N", 0.8333, 0.5, 0.2291], ["N", 0.0, 0.8333, 0.2291], ["N", 1.0, 0.3333, 0.2291], ["H", 0.3333, 1.0, 0.2503], ["H", 0.1667, 0.1667, 0.2503], ["H", 0.3333, 0.5, 0.2503], ["H", 0.5, 0.8333, 0.2503], ["H", 0.6667, 0.6667, 0.2503], ["H", 0.6667, 0.1667, 0.2503], ["H", 0.8333, 0.5, 0.2503], ["H", 0.0, 0.8333, 0.2503], ["H", 1.0, 0.3333, 0.2503], ["O", 0.9264, 0.6309, 0.8632], ["Ga", 0.997, 0.6501, 0.6412], ["O", 0.1844, 0.3299, 0.9631], ["O", 0.8589, 0.1903, 0.6192], ["Ga", 0.1732, 0.8446, 0.7778], ["O", 0.8501, 0.7988, 0.7141], ["Ga", 0.8503, 0.9911, 0.947], ["Ga", 0.3922, 0.7665, 0.7924], ["Ga", 0.6858, 0.1121, 0.6997], ["O", 0.0587, 0.3665, 0.666], ["O", 0.1542, 0.4838, 0.9263], ["O", 0.3473, 0.0008, 0.769], ["O", 0.3205, 0.1783, 0.619], ["O", 0.844, 0.0986, 0.8384], ["Ga", 0.8385, 0.779, 0.6607], ["Mg", 0.662, 0.6882, 0.9346], ["Ga", 0.8884, 0.3226, 0.6478], ["O", 0.5427, 0.3366, 0.8685], ["O", 0.124, 0.7787, 0.963], ["Ga", 0.8222, 0.4812, 0.9437], ["O", 0.6365, 0.156, 0.76], ["O", 0.4724, 0.2461, 0.8102], ["O", 0.9589, 0.3672, 0.8765], ["O", 0.96, 0.6782, 0.8061], ["Ga", 0.2765, 0.1054, 0.6919], ["O", 0.3374, 0.3791, 0.9111], ["Ga", 0.1969, 0.5466, 0.8359], ["Ga", 0.0202, 0.7832, 0.7152], ["Ga", 0.5414, 0.6414, 0.8298], ["O", 0.715, 0.6311, 0.7668], ["O", 0.7109, 0.9802, 0.7182], ["Ga", 0.3826, 0.0615, 0.806], ["Ga", 0.5194, 0.4011, 0.6996], ["O", 0.7782, 0.3715, 0.8236], ["Ga", 0.0224, 0.3164, 0.9453], ["Ga", 0.3403, 0.5076, 0.9411], ["O", 0.0335, 0.5097, 0.6233], ["O", 0.3994, 0.234, 0.7173], ["O", 0.8558, 0.465, 0.6617], ["O", 0.9434, 0.4499, 0.7667], ["O", 0.3146, 0.6592, 0.9629], ["O", 0.4699, 0.5661, 0.8641], ["O", 0.8591, 0.9517, 0.6688], ["Ga", 0.8036, 0.0252, 0.6399], ["O", 0.5244, 0.5225, 0.6186], ["Ga", 0.0649, 0.7912, 0.8398], ["O", 0.8054, 0.2967, 0.714], ["O", 0.5477, 0.8222, 0.7745], ["O", 0.3423, 0.1652, 0.9617], ["Ga", 0.7805, 0.6692, 0.8652], ["Mg", 0.4626, 0.1369, 0.7423], ["Ga", 0.1075, 0.2886, 0.6964], ["Ga", 0.8564, 0.2719, 0.8452], ["O", 0.1943, 0.4438, 0.7188], ["O", 0.1403, 0.9884, 0.9158], ["Ga", 0.4085, 0.6706, 0.8843], ["O", 0.3699, 0.6186, 0.8161], ["O", 0.8419, 0.8702, 0.9196], ["Ga", 0.7984, 0.3011, 0.7528], ["O", 0.0346, 0.1866, 0.9155], ["Mg", 0.6282, 0.981, 0.8456], ["O", 0.6453, 0.3231, 0.6202], ["Ga", 0.6138, 0.2405, 0.8884], ["O", 0.3643, 0.5557, 0.6674], ["O", 0.2163, 0.7013, 0.7765], ["O", 0.0272, 0.8077, 0.7547], ["O", 0.2949, 0.7759, 0.668], ["O", 0.4492, 0.9406, 0.8195], ["O", 0.1937, 0.1982, 0.674], ["Ga", 0.4974, 0.1606, 0.9489], ["O", 0.8648, 0.1581, 0.9607], ["O", 0.2307, 0.5433, 0.8726], ["O", 0.0152, 0.6113, 0.7158], ["O", 0.6706, 0.1631, 0.8624], ["O", 0.0302, 0.4169, 0.8211], ["Ga", 0.4799, 0.1989, 0.639], ["O", 0.9143, 0.9198, 0.7954], ["O", 0.847, 0.6611, 0.6234], ["O", 0.4991, 0.5334, 0.9606], ["O", 0.0116, 0.1381, 0.7178], ["Ga", 0.3372, 0.8569, 0.8511], ["O", 0.6631, 0.8252, 0.8353], ["O", 0.3015, 0.8104, 0.9186], ["Ga", 0.8661, 0.9752, 0.7079], ["O", 0.0009, 0.0384, 0.6217], ["Mg", 0.9876, 0.9906, 0.8938], ["O", 0.7554, 0.1413, 0.6648], ["Ga", 0.1607, 0.6601, 0.9396], ["O", 0.679, 0.599, 0.8978], ["Ga", 0.497, 0.4539, 0.8888], ["Ga", 0.8807, 0.7567, 0.7812], ["Ga", 0.9385, 0.5007, 0.8039], ["Ga", 0.6126, 0.3739, 0.8312], ["O", 0.9821, 0.7525, 0.6718], ["Ga", 0.1696, 0.1833, 0.6356], ["Ga", 0.3177, 0.8992, 0.6416], ["O", 0.4717, 0.8462, 0.8706], ["Mg", 0.1407, 0.5759, 0.7417], ["Ga", 0.21, 0.5, 0.6422], ["O", 0.4642, 0.1203, 0.9112], ["O", 0.667, 0.5694, 0.8322], ["Mg", 0.4676, 0.8307, 0.9424], ["O", 0.2059, 0.9283, 0.7093], ["O", 0.504, 0.0066, 0.9621], ["O", 0.4725, 0.0215, 0.621], ["O", 0.6565, 0.6517, 0.6634], ["Ga", 0.9296, 0.5071, 0.8888], ["O", 0.4729, 0.6778, 0.9194], ["O", 0.0066, 0.9947, 0.9636], ["Ga", 0.6925, 0.6389, 0.7306], ["O", 0.3512, 0.6538, 0.6209], ["Mg", 0.1304, 0.3684, 0.8929], ["O", 0.1882, 0.3469, 0.6201], ["O", 0.3407, 0.7246, 0.7226], ["O", 0.7047, 0.4888, 0.7135], ["O", 0.8156, 0.6407, 0.9589], ["O", 0.1871, 0.9311, 0.8126], ["Ga", 0.3632, 0.5865, 0.7056], ["Ga", 0.3357, 0.8616, 0.7014], ["O", 0.6701, 0.8535, 0.9608], ["O", 0.923, 0.8641, 0.8567], ["Mg", 0.1933, 0.1714, 0.9381], ["Mg", 0.9959, 0.8236, 0.9412], ["O", 0.1828, 0.7063, 0.8363], ["O", 0.2342, 0.9245, 0.8673], ["O", 0.5001, 0.0256, 0.7128], ["O", 0.959, 0.4462, 0.9626], ["Mg", 0.6628, 0.4934, 0.6405], ["O", 0.6566, 0.3254, 0.9614], ["Mg", 0.5815, 0.9567, 0.7481], ["Ga", 0.8549, 0.4755, 0.6999], ["Ga", 0.2786, 0.9533, 0.9048], ["O", 0.7598, 0.3853, 0.9087], ["Ga", 0.5154, 0.6547, 0.6407], ["O", 0.5093, 0.5534, 0.7159], ["O", 0.1521, 0.8086, 0.6215], ["O", 0.9896, 0.6184, 0.9203], ["Ga", 0.8511, 0.941, 0.8275], ["O", 0.3579, 0.0575, 0.6637], ["O", 0.5288, 0.3449, 0.6651], ["O", 0.6666, 0.8534, 0.6232]]}, "definitions": "The barrier for holes is the channel's valence edge less the insulator's, and that for electrons is the insulator's conduction edge less the channel's. By our own rule, the glass's valence edge passes over one filled level for every 20 anions, which in oxides usually puts it 0.2 to 0.7 eV under the highest, and with nitrogen can put it further. Its conduction edge passes over up to as many empty levels that are spread over fewer than ten atoms.", "run_times": ["r²SCAN and HSE06 on the channel's crystal (4 atoms): 11 s on 16 vCPUs (Intel Xeon).", "melt, quench and vibrations of the glass with PET-MAD, 6 runs (120 atoms): 1,311 to 3,586 s each on 4 vCPUs (AMD EPYC, Intel Xeon).", "r²SCAN relaxation of the glass in the DFT code, 6 runs (120 atoms): 123 to 498 s each on 16 vCPUs (AMD EPYC, Intel Xeon).", "levels of the glass in the DFT code, once with HSE06 and twice with dielectric-dependent PBE0, 6 runs (120 atoms): 364 to 600 s each on 16 vCPUs (AMD EPYC).", "melt and quench of the insulator on the channel with PET-MAD, 10 runs (309 atoms): 1,534 to 2,349 s each on 16 vCPUs (AMD EPYC).", "r²SCAN relaxation of the stack in the DFT code, 10 runs (399 atoms): 363 to 916 s each on 16 vCPUs (Intel Xeon)."]}